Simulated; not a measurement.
{"formula": "Nb2Ru5GaB2", "space_group": "P4/mbm", "property": "barrier to an atom's migration", "of": {"atom": "Ru", "mechanism": "interstitial", "path": "the easiest that leads in all three directions"}, "method": {"name": "r²SCAN in a supercell, on paths from nudged elastic bands in the learned potential PET-MAD", "program": "The DFT code, with UPET 0.3.1 and ASE 3.30 for the paths", "known_error": ""}, "notes": ["The barrier is the least energy, above the lowest form of one isolated interstitial, at which the hops that were found join into one network in three directions. The energy to make the interstitial, its binding to other defects, and zero-point motion are left out.", "The supercell has 60 atoms and repeats every 9.0 Å, with the crystal's lattice held. The interstitial is neutral, since the crystal is a metal.", "The potential's own figures and the hops' lengths come from structures that the learned potential PET-MAD relaxed and DFT didn't. The potential was trained on r²SCAN.", "The limiting hop is that of DFT's path, and needn't be the one that sets the potential's own barrier.", "The search follows a limited number of forms and hops, and can miss a lower path.", "Fixed settings of the search for hops, unless a run says otherwise: BFGS relaxes the defect's forms to 0.015 eV/Å or for 150 steps, whichever comes first. Each hop is first relaxed halfway along, in up to 5 of the roomiest ways past the atoms in between. Only hops that may bear on a barrier, and a few more, get a band, by one of those ways. Another way gets one only if its middle lies below that band's top, so a lower way can be missed. A band starts with 5 to 9 images between its ends, and has springs of 1 eV/Å² and the improved tangent. FIRE moves it to 0.3 eV/Å or for 25 steps, and then, with its top image climbing and looser limits for the others, to 0.04 eV/Å or for 80 steps. A band that passes a resting place is split there. A top image that hasn't settled is then moved on its own, by BFGS. A hop is given up if its ends relax to other places, if over 0.12 eV/Å is left on its top image, or if an atom jumps over 2.2 Å between images. In a larger cell BFGS relaxes each form and saddle to 0.01 eV/Å or for 110 steps, with a saddle kept from moving along its unstable mode, or along its band if none is found. It counts as lost there if its fastest atom's distance to one of its 4 nearest neighbours changes by over 0.3 Å. Any band still running 120 minutes into the search is stopped, and so is any relaxation at 180 minutes.", "Fixed settings of the denser bands in PET-MAD: up to 12 hops that still have no saddle, and may decide the easiest path or the barrier that was asked for, get such bands from two starts, and keep the lower. Those have 7 to 35 images between their ends, whatever number the run has set, and springs of 5 eV/Å². FIRE moves them whole for up to 250 steps, and only then do their top images climb, by BFGS. They are given up 220 minutes into the search, and in this potential the search's other two limits on time are 180 minutes longer than usual.", "Fixed settings of DFT's correction of a hop: it takes up to 10 quasi-Newton steps, which start from the potential's force constants and move no atom over 0.2 Å. They end once the next is predicted to change the energy by under 0.02 eV, or 0.06 after the last that is allowed, and that change is added. A saddle whose first forces reach 0.15 eV/Å (rms) is also tested by a step off it, if any step is left."], "caution": "Some of these results are doubtful; see the notes after them.", "structure": {"cell": {"a": 9.249, "c": 2.984}, "sites": [["Nb", "4g", 0.1762, 0.6762, 0], ["Ru", "2c", 0, 0.5, 0.5], ["Ru", "8j", 0.0695, 0.2153, 0.5], ["Ga", "2a", 0, 0, 0], ["B", "4g", 0.375, 0.875, 0]], "relaxed_in": "r²SCAN", "starting_structure": "a calculated one from the Alexandria database"}, "values": {"barrier_in_all_three_directions_eV": 1.66, "hops_calculated_in_DFT": [{"between": "form B and form C", "length_Å": 2.63, "saddle_above_the_lowest_form_eV": 1.66}, {"between": "form B and form B", "length_Å": 2.82, "direction": "along ⟨112⟩", "saddle_above_the_lowest_form_eV": 1.66}, {"between": "form B and form B", "length_Å": 2.52, "direction": "along ⟨110⟩", "saddle_above_the_lowest_form_eV": 1.66}, {"between": "form A and form B", "length_Å": 2.89, "saddle_above_the_lowest_form_eV": 1.66}, {"between": "form C and form C", "length_Å": 2.02, "direction": "along ⟨110⟩", "saddle_above_the_lowest_form_eV": 1.97}], "energy_above_the_lowest_form_eV": {"form A": 0.0, "form B": 0.31}, "neighbours_of_the_moving_atom": {"at_the_limiting_saddle": "2 Nb at 2.18 Å, 2 Ru at 2.39 Å and 2 B at 2.43 Å", "nearest_other_atom_there": "Ru at 2.82 Å", "nearest_Nb_there_had_they_not_moved": "1.62 Å"}, "by_the_learned_potential_alone": {"barrier_in_all_three_directions_without_size_correction_eV": 1.62, "energies_along_the_limiting_hop_without_size_correction_eV": [0.1, 0.79, 1.71, 0.95, 0.14, 0.33, 0.22, 0.08, 0.0, 0.34, 0.15, 0.64, 0.13, 0.46, 0.31, 0.76, 0.72], "limiting_hop_bows_by_Å": 3.2}}, "ground_state": {"method": "r²SCAN", "program": "dft", "energy_above_hull_meV_per_atom": 0, "magnetic_order": "none"}, "notes_on_the_results": {"notes": ["As the potential relaxes it in this supercell, without DFT, the interstitial can rest in several forms. Form A is at (0.24, 0.04, 0.00), with 1 B at 2.17 Å, 1 Nb at 2.22 Å, 2 Ru at 2.27 Å and 1 Ga at 2.47 Å. Form B, which is 0.09 eV higher, is at (0.20, 0.11, 0.29), with 2 Nb at 2.22 to 2.60 Å, 2 Ru at 2.26 Å and 1 Ga at 2.43 Å. Form C, which is 0.75 eV higher, is at (0.14, 0.20, 0.00), with 1 B at 2.10 Å, 2 Ru at 2.24 Å, 1 Nb at 2.27 Å and 1 Ga at 2.46 Å.", "The path passes a resting place that DFT didn't calculate, and that the potential, on a structure that it alone relaxed, puts within 0.14 eV of the lowest form. If DFT had it lower than that form, the barrier would be higher by the difference. The path also needs 2 other kinds of hop, with lower saddles, which this calculation left to the potential. As the potential relaxes it, the path of the 1.66 eV hop bows 3.2 Å, so there may be other ways between its ends, which weren't followed.", "The barrier isn't corrected for the strain between the defect and its periodic copies, which is often worth 0.1 eV. The potential's correction, from a cell of 240 atoms (15.8 Å), wasn't applied, since the potential misses r²SCAN's energy for a form or saddle here by over 0.2 eV. With the larger cell's energies, the potential's own barrier would go from 1.62 to 1.67 eV. No elastic band was run there, and its forms and saddles were only relaxed again, so one of them may have turned into another.", "In the potential, and before any correction for the cell's size, the limiting hop has a resting place on the way, 1.71 eV below the saddle.", "On the potential's interstitial and saddle, r²SCAN found forces of 0.19 eV/Å (rms). Relaxing them in r²SCAN moved atoms by up to 0.21 Å. That took 2 steps for the interstitial and 2 steps for the saddle.", "Of 21 candidate hops, the potential has a finished band for 19. The search dropped 2 of the 21 beforehand, for lying over about 5 eV halfway or for sliding to another resting place. With no correction for the cell's size, it has the limiting hop's top at 1.71 eV. The lowest hops that this calculation left to the potential are one from form A to form B, of 1.12 Å, with its top at 0.35 eV; one from form B to form B, in which 2 atoms move together, by 1.75 and 1.69 Å, at 0.47 eV; one from form A to form B, in which 2 atoms move together, by 1.83 and 1.69 Å, at 0.47 eV.", "The easiest path, which crosses the crystal along c, takes 0.51 eV, by a calculation that rests partly on structures which only the potential relaxed.", "In the supercell the potential has 0.47 eV for the saddle that limits its own easiest path, and on the same structures, with no atom moved, a second potential, PET-OMat, has 0.88 eV."]}, "run_times": {"this_property": ["The learned potential PET-MAD, relaxations and nudged elastic bands for an interstitial's hops, then single points of the smaller cell in PET-OMat (61 atoms, at least 19 paths, minima and saddles relaxed again with 241 atoms): 44 min on 16 vCPUs (AMD EPYC).", "The learned potential PET-MAD, finite-difference Hessian to precondition DFT's steps, 7 runs (61 atoms): 47 to 56 s each on 4 vCPUs, summing to 6.1 min.", "r²SCAN single point, 25 runs (61 atoms, 5×5×5 k-mesh): 60 s to 5.9 min each on 16 vCPUs, summing to 71 min.", "Together these used 31 vCPU-hours."]}}